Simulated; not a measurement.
{"formula": "SrFe2As2", "space_group": "I4/mmm", "property": "a calculation that gave no result", "of": "the optical frequencies, with the atoms that move in each", "method": {"name": "lattice dynamics at Γ, starting from the crystal as relaxed in B3LYP", "program": "our DFT code", "in_general": "The harmonic frequencies at the zone centre of the primitive cell are calculated in the ground state's own method and magnetic order, for a metal or an insulator. They leave out the longitudinal shift, anharmonicity and the rest of the zone, so they can't show that a crystal is stable. Against 15 or more crystals' measurements, r²SCAN's and HSE06's highest frequency was typically 2 or 3% off, more if soft. Our DFT code gives the force constants, or VASP the forces on displaced atoms, from which our own scripts take them. The scripts impose the crystal's symmetry and the acoustic sum rule, and find the modes."}, "notes": ["Its times may leave out other runs that it had begun."], "structure": {"cell": {"a": 4.05, "c": 13.172}, "sites": [["Sr", "2a", 0, 0, 0], ["Fe", "4d", 0, 0.5, 0.25], ["As", "4e", 0, 0, 0.3617]], "relaxed_in": "B3LYP", "starting_structure": "a measured one from the Crystallography Open Database"}, "notes_on_the_results": {"notes": ["The electrons, or their response, did not reach self-consistency."]}, "run_times": {"this_calculation": ["Our DFT code, B3LYP DFPT Γ-point phonons with their ground state, stopped by an error, 2 runs (10 atoms, 3×3×3 k-mesh, spin-polarised): 1.8 to 1.9 min each on 32 vCPUs (AMD EPYC)."]}}